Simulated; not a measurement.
{"formula": "Sr3ScSn2O9", "space_group": "P-3m1", "property": "relaxed structure and formation energy", "method": {"name": "r²SCAN", "program": "dft", "known_error": "On oxides and halides in our tests, it missed measured formation enthalpies by 0.07 eV per atom and volumes by 1% on average. Its competing phases and elements may have used any of our builds. Put on one zero, their energies agreed within 0.13 meV per atom in nine of ten, but about one magnetic run in fifty ended in another state."}, "notes": ["A learned potential took the relaxation's first steps, and DFT finished it. No distortion of lower symmetry was looked for, except any that an order of spins or orbitals brings, so the crystal may be unstable against one.", "The values with spin–orbit coupling rest on a further run, with no atom moved and the spins started along c. All the others leave it out.", "The hull is built from a list of measured and predicted phases of these elements, in the same method. Most of those were relaxed by a learned potential and then loosely by DFT, which in a few left the potential's cell as it was.", "In our tests the cohesive energies of 22 transition metals missed by 0.4 eV per atom on average, and a compound carries its elements' errors in proportion.", "The states at the Fermi level are averaged over about 0.1 eV.", "A label such as Sr1 counts that element's sites, in the structure's order.", "Our list of phases has no other structure of this formula, so none was compared.", "r²SCAN can give a metal moments that are too large, or that the real one lacks, and can choose the wrong order."], "caution": "Some of these results are doubtful; see the notes after them.", "structure": {"cell": {"a": 5.767, "c": 7.064}, "sites": [["Sr", "1a", 0, 0, 0], ["Sr", "2d", "1/3", "2/3", 0.3392], ["Sc", "1b", 0, 0, 0.5], ["Sn", "2d", "1/3", "2/3", 0.8332], ["O", "3e", 0.5, 0, 0], ["O", "6i", 0.1679, 0.8321, 0.6686]], "relaxed_in": "r²SCAN", "before_relaxation": {"source": "a calculated one from the Alexandria database", "space_group": "P-3m1", "cell": {"a": 5.833, "c": 7.146}, "sites": [["Sr", "1a", 0, 0, 0], ["Sr", "2d", "1/3", "2/3", 0.3395], ["Sc", "1b", 0, 0, 0.5], ["Sn", "2d", "1/3", "2/3", 0.8319], ["O", "3e", 0.5, 0, 0], ["O", "6i", 0.1675, 0.8325, 0.6681]]}}, "values": {"formation_energy_eV_per_atom": -2.654, "energy_above_hull_meV_per_atom": 61, "cohesive_energy_eV_per_atom": 5.42, "band_gap_eV": 0.0, "states_at_fermi_level_per_eV_per_atom": 0.33, "unenhanced_sommerfeld_coefficient_mJ_per_K2_per_mol_of_atoms": 0.78, "density_g_per_cm3": 5.63, "volume_Å3_per_atom": 13.56, "magnetic_order": "ferromagnetic", "kind_of_order_is_decided_in_this_method": false, "net_moment_μB_per_formula_unit": 0.99, "formation_energy_with_spin_orbit_eV_per_atom": -2.651, "band_gap_with_spin_orbit_eV": 0.0, "states_at_fermi_level_with_spin_orbit_per_eV_per_atom": 0.34, "dimensions_of_bonding": 3, "is_polar": false, "nearest_neighbours_Å": {"Sn–O": 2.02, "Sc–O": 2.06, "Sr–O": 2.85}, "neighbours": {"Sr1": "12 O at 2.88 Å [SrO₁₂ cuboctahedron]", "Sr2": "12 O (3 at 2.85, 6 at 2.88 and 3 at 2.92 Å) [SrO₁₂ cuboctahedron]", "Sc": "6 O at 2.06 Å [ScO₆ octahedron]", "Sn": "6 O (3 at 2.02 and 3 at 2.04 Å) [SnO₆ octahedron]", "O1": "2 Sn at 2.04 Å (180° apart) and 4 Sr (2 at 2.88 and 2 at 2.92 Å)", "O2": "1 Sn at 2.02 Å, 1 Sc at 2.06 Å (Sn–O–Sc 180°) and 4 Sr (1 at 2.85 and 3 at 2.88 Å)"}, "shortest_distances_of_other_pairs_Å": {"Sr–Sn": 3.49, "Sr–Sc": 3.52}, "lowest_mixture_of_other_formulas": [{"formula": "SrSnO3", "space_group": "Pnma", "share_of_atoms": 0.667, "formation_energy_eV_per_atom": -2.482, "structure_is_from": "the Materials Project"}, {"formula": "SrSc2O4", "space_group": "Pnma", "share_of_atoms": 0.233, "formation_energy_eV_per_atom": -3.647, "structure_is_from": "the Materials Project"}, {"formula": "SrO2", "space_group": "C2/c", "share_of_atoms": 0.1, "formation_energy_eV_per_atom": -2.097, "structure_is_from": "OQMD"}], "energy_above_that_mixture_meV_per_atom": 61}, "notes_on_the_results": {"notes": ["Through its 12 O, Sr1 shares faces with 6 Sr, 2 Sc and 6 Sn, and corners with 12 Sr. Through its 12 O, Sr2 shares faces with 6 Sr, 3 Sc and 5 Sn, and corners with 12 Sr. Through its 6 O, Sc shares faces with 8 Sr, and corners with 6 Sn. Through its 6 O, Sn shares faces with 8 Sr, and corners with 3 Sc and 3 Sn (Sn–O–Sn 180°).", "The formation energy is relative to fcc Sr (ferromagnetic in r²SCAN, unlike the real metal; the moments lower that metal by about 8 meV per Sr atom), hcp Sc (ferromagnetic in r²SCAN, unlike the real metal; the moments lower that metal by about 40 meV per Sc atom), grey Sn and O₂ molecules.", "The SrO₂ in the mixture lies 9 meV per atom below a measured form, which is in space group I4/mmm (COD 1010114).", "The magnetic order is undecided, since the lowest states are too close to rank with confidence.", "Its Fermi level lies about 0.3 eV below a gap of about 3.8 eV, with 1 hole between them for every 15 atoms. The crystal's carriers and moments are those of holes in its anions' p bands. A functional without exact exchange spreads such holes too far, and so can a hybrid on the same symmetric structure. A real crystal would probably trap them, on single anions or in bonds between two, and not be a magnetic metal."]}, "run_times": {"relaxation_and_ground_state": ["The learned potential PET-MAD, first guess at the structure, which DFT may not use (15 atoms): 14 s on 4 vCPUs (AMD EPYC).", "r²SCAN single point, 6 runs (15 atoms): from 8 s (100 k-points, light settings) to 22 s (100 k-points, spin-polarised, light settings) on 4 vCPUs (AMD EPYC), summing to 83 s.", "r²SCAN single point, 7 runs: from 9 s (15 atoms, 525 k-points) to 24 s (30 atoms, 72 k-points, spin-polarised, light settings) on 16 vCPUs, summing to 90 s.", "r²SCAN relaxation, 2 runs (15 atoms, 243 k-points): 8 s (3 steps) and 15 s (spin-polarised, 4 steps) on 16 vCPUs (AMD EPYC).", "r²SCAN single point with band energies, 2 runs (15 atoms, 525 k-points, spin-polarised): 15 s (bands at 6 k-points) and 22 s (bands at 131 k-points) on 16 vCPUs (AMD EPYC).", "r²SCAN single point with density of states (15 atoms, 100 k-points, 800-point k-mesh for the density of states, spin-polarised): 14 s on 16 vCPUs (AMD EPYC).", "r²SCAN+SOC single point with density of states (15 atoms, 100 k-points, 800-point k-mesh for the density of states): 37 s on 16 vCPUs (AMD EPYC).", "Together these used 60 vCPU-minutes."]}}